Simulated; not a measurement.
{"formula": "Al4SiO8", "space_group": "C2/m", "property": "point defect", "of": {"defect": "Mg on Al's site", "site": ["Al", "4i", 0.2415, 0, 0.6399]}, "method": {"name": "DD-RSH-CAM supercell at one k-point, with the atoms held where r²SCAN left them after a search in PBEsol, and corrected for its size", "program": "VASP 6.6.1, with our DFT code for the band gap and the permittivities, and pydefect 0.10.1 for the correction", "known_error": "Four deep acceptors' levels were 0.4 to 1.2 eV deeper than measured."}, "notes": ["Charges from +1 to −1 were calculated, in a supercell of 104 atoms whose images lie 10.7 Å apart. There, at one mean-value k-point, away from Γ, VASP relaxed nine defect structures with PBEsol, and then, with r²SCAN, the best at each charge that the defect held. A relaxation stops, often at its first step in the second functional, once it is predicted to gain under 4 meV more in the first or 8 meV in the second, and that gain is counted. One that runs out of steps may have up to 50 meV left. The size correction (after Kumagai and Oba) uses a static permittivity of 7.1 to 10.0 by axis. Of two sites it is on the one that is lowest at a charge of −1, by 0.18 eV in PBEsol. Its other charges were started only there, and on another site its levels may differ.", "Only the nearest neighbours are listed, so longer bonds may be left out.", "In our tests on nine oxides of Zn, Cd or main-group metals, DD-RSH-CAM's gap was always wider than the measured one, by 0.7 eV on average. So this gap may be too wide, and levels may lie nearer one edge or both than is given.", "The remaining notes are on the crystal's structure and ground state.", "The gap in r²SCAN is typically 20 to 30% too narrow, by our tests."], "caution": "Some of these results are doubtful; see the notes after them.", "values": {"host_band_gap_eV": 8.89, "stable_charges": [0, -1], "further_charges_may_be_stable": true, "transition_levels": [{"charges": "0/-1", "above_valence_band_eV": 2.51, "below_conduction_band_eV": 6.38}]}, "structure": {"cell": {"a": 11.779, "b": 2.854, "c": 9.036, "beta": 125.56}, "sites": [["Al", "4i", 0.2415, 0, 0.6399], ["Al", "4i", 0.4611, 0, 0.2804], ["Si", "2a", 0, 0, 0], ["O", "4i", 0.1116, 0, 0.6974], ["O", "4i", 0.1577, 0, 0.2116], ["O", "4i", 0.3558, 0, 0.5391], ["O", "4i", 0.4427, 0, 0.0728]], "relaxed_in": "r²SCAN", "starting_structure": "a calculated one from the Open Quantum Materials Database"}, "ground_state": {"method": "r²SCAN", "program": "our DFT code", "energy_above_hull_meV_per_atom": 61, "magnetic_order": "none"}, "notes_on_the_results": {"notes": ["VASP then ran DD-RSH-CAM on three of the defect's structures and on the perfect cell, with the atoms held. Those are the states that were stable in r²SCAN or might become so, and the hybrid hasn't tested any other charge. The valence-band top is the perfect cell's highest level, moved by r²SCAN's step from its k-point to the true top, and the gap of 8.9 eV is DD-RSH-CAM's by our DFT code. DD-RSH-CAM's share of exact exchange falls from 100% at short range to 34% at long range, which is the inverse of the crystal's electronic permittivity, and is half way between at 0.3 Å.", "As the Fermi level rises through the gap, the defect's charge goes from 0 to −1. (0/−1) lies 2.51 eV above the valence-band top and 6.38 eV below the conduction-band bottom. No positive state was found to be stable in the gap (but no starting structure put a second hole into the first one's distortion).", "Counting from the valence-band top, the study from r²SCAN's energies, in HSE06's gap of 6.6 eV, has (0/−1) at 1.64 eV. That puts (0/−1) 4.99 eV below HSE06's conduction-band bottom. That study's energy at a charge of 0 isn't plain r²SCAN's, whose self-interaction tends to spread a carrier. The trapped hole's energy is taken from its orbital, as calculated in the same structure without that carrier.", "At a charge of −1, it has 6 O at 1.94 to 2.13 Å, where Al had 6 O at 1.84 to 2.02 Å. At a charge of 0, with one unpaired electron and 81% of the atoms' spin on one O, it has 6 O at 1.95 to 2.10 Å, where Al had 6 O at 1.84 to 2.02 Å.", "At a charge of 0, DD-RSH-CAM leaves a force of 1.0 eV/Å, net of any in the perfect cell, on an atom, so that state might gain up to some tenths of an eV by relaxing. With self-interaction taken out, the study in r²SCAN traps a hole 1.64 eV from the valence-band top, at a charge of 0. Methods can differ by half an eV or more on such a carrier, even on one structure."]}, "run_times": {"this_property": ["Our DFT code, r²SCAN DFPT permittivity and Born charges with their ground state (13 atoms, 80 k-points, further k-points of its own for the field's response): 5 s on 16 vCPUs (AMD EPYC).", "Our DFT code, RPA@r²SCAN dielectric matrix at one q-point with its ground state (13 atoms, 5 k-points, 1,109 empty bands, 150 eV screening cutoff): 6 s on 16 vCPUs (AMD EPYC).", "Our DFT code, DD-RSH-CAM single point (13 atoms, 48 k-points): 2.6 min on 16 vCPUs (AMD EPYC).", "Our DFT code, DD-RSH-CAM's screened stand-in single point with band energies (13 atoms, 48 k-points, bands at 1 k-point): 2.4 min on 16 vCPUs (AMD EPYC).", "Our DFT code, r²SCAN single point (13 atoms, 80 k-points): 5 s on 4 vCPUs (Intel Xeon 6975P-C).", "Our DFT code, HSE06 single point with band energies (13 atoms, 48 k-points, bands at 1 k-point): 3.9 min on 16 vCPUs (AMD EPYC).", "Our DFT code, r²SCAN single point with band energies (13 atoms, 144 k-points, bands at 4 k-points): 7 s on 4 vCPUs (AMD EPYC).", "Our DFT code, r²SCAN DFPT Γ-point phonons, permittivity and Born charges with their ground state (13 atoms, 80 k-points, further k-points of its own for the field's response): 16 s on 16 vCPUs (AMD EPYC).", "pydefect, finite-size charge corrections, 16 runs: 2 to 3 s each on 4 vCPUs, summing to 38 s.", "Its runs, timed or not, include those on the perfect crystal, and the semilocal search for the defect's structures."]}}